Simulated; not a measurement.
{"formula": "SnSe2", "space_group": "Fd-3m", "property": "Bader charges", "method": {"name": "r²SCAN+rVV10, with Bader's analysis of the density", "program": "our DFT code", "known_error": "In our tests on over 100 crystals, our DFT code's and VASP's mean charges of an element differed by 0.01 e in the median, and by about 0.3 e at most, in perchlorates, where our DFT code's match a calculation with all the electrons."}, "notes": ["A Bader charge is not an oxidation state: in a salt it's usually smaller, and in an alloy it also counts how the atoms share the space.", "Our own script averages the atoms' charges, and gives any maximum of the density on a bond between two like atoms of a non-metal or metalloid to those atoms.", "The values leave out spin–orbit coupling."], "caution": "The crystal's structure or ground state is in some doubt; see the notes after the results.", "structure": {"origin_choice": 2, "cell": {"a": 10.843}, "sites": [["Sn", "16c", 0, 0, 0], ["Se", "32e", 0.2501, 0.2501, 0.2501]], "relaxed_in": "r²SCAN+rVV10", "starting_structure": "a guess, made by putting other elements into another crystal's structure, and relaxing or resizing it with learned potentials"}, "values": {"mean_charges_e": {"Sn": 1.38, "Se": -0.69}, "mean_basin_volumes_Å3": {"Sn": 16.6, "Se": 31.5}}, "ground_state": {"method": "r²SCAN+rVV10", "program": "our DFT code", "energy_above_hull_meV_per_atom": 6, "magnetic_order": "none"}, "notes_on_the_results": {"notes": ["The remaining notes are on the crystal's structure and ground state.", "The crystal lies 6 meV per atom above another structure of this formula, a measured one (COD 1548807) in space group P-3m1.", "At its size, the gap in r²SCAN+rVV10 is typically 20 to 40% too narrow, by our tests, and can be under half the real one."]}, "run_times": {"this_property": ["Our DFT code, r²SCAN+rVV10 single point with Bader charges (12 atoms, 5×5×5 k-mesh): 22 s on 4 vCPUs (AMD EPYC)."]}}